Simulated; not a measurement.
{"formula": "Mn2P3", "space_group": "C2/m", "property": "magnetocrystalline anisotropy and orbital moments", "method": {"name": "r²SCAN with spin–orbit coupling, in the projected form, by second variation, summed by tetrahedra, without the spins' canting", "program": "dft", "known_error": "On 20 ferromagnetic metals in our tests, given their measured structures and orders, it had the measured easy direction for 16 and the anisotropy constant within a factor of two for 10, but another order can reverse its sign. r²SCAN has no unique form for spins that can tilt. On 60 random magnets with small cells, in the DFT code but with smearing, older PAW data and coarser k-meshes, the spin–orbit part in its multicollinear form, which we trust less, differed from the projected form's by a median of 21%, and had the other sign for 6."}, "notes": ["These values belong to the calculated collinear order, which may well not be the real one, and another order would have others.", "The anisotropy is for 0 K, and includes the dipolar energy. We haven't tested the orbital moments against measurements.", "The remaining notes are on the crystal's structure and ground state.", "r²SCAN can give a metal moments that are too large, or that the real one lacks, and can choose the wrong order."], "structure": {"cell": {"a": 11.453, "b": 3.336, "c": 8.407, "beta": 122.47}, "sites": [["Mn", "4i", 0.1399, 0, 0.3583], ["Mn", "4i", 0.2462, 0, 0.1331], ["P", "4i", 0.0992, 0, 0.8197], ["P", "4i", 0.3813, 0, 0.4642], ["P", "4i", 0.396, 0, 0.8681]], "relaxed_in": "r²SCAN", "starting_structure": "a calculated one from the Alexandria database"}, "values": {"anisotropy_constant_MJ_per_m3": 0.22, "anisotropy_energy_meV_per_magnetic_atom": 0.046, "easy_axis": "b", "hard_axis": "[0.94 0 1]", "direction_is_clear_of_the_k_point_error": true, "orbital_moments_μB": {"spins along b": {"Mn1": 0.013, "Mn2": 0.013}, "spins along [−0.31 0 1]": {"Mn1": 0.013, "Mn2": 0.009}}}, "ground_state": {"method": "r²SCAN", "program": "dft", "energy_above_hull_meV_per_atom": 66, "magnetic_order": "antiferromagnetic"}, "notes_on_the_results": {"notes": ["In the calculated order, spins are parallel out to 2.75 Å, and opposed in all of the Mn2–Mn2 pairs at 2.83 Å and in all of the Mn1–Mn1 pairs at 2.89 Å. An element's sites are numbered as they come in the structure. The real crystal's pattern can be another.", "Spin–orbit coupling is added to the collinear state by second variation. In r²SCAN the spin moments within atomic spheres are Mn1 ±2.34, Mn2 ±2.02, P1 ±0.05, P3 ±0.06 μB.", "The easiest direction is b. Spins along [−0.31 0 1] cost 0.046 meV per magnetic atom more, and along [0.94 0 1], the hardest, 0.085. The barrier between the first two is K = 0.216 MJ/m³, to within about 0.027 from the k-points and how they are summed.", "In meV per magnetic atom, the energy along [−0.31 0 1] less that along b is made of +0.0397 from spin–orbit coupling in second variation with smearing, +0.0009 from removing the smearing and +0.0050 from the dipolar fields between the atoms (without a sample's shape). Half the change in each element's spin–orbit energy is Mn +0.0381, P +0.0018. That splits what two elements cause together equally between them, and would add up to the first part if second order were exact.", "Orbital moments are means over a site's atoms, projected on orthogonalised (Löwdin) atomic orbitals, in second variation, and positive where parallel to the atom's spin.", "The dipolar part is summed over the spin density of the run without spin–orbit coupling. It leaves out each atom's field on itself, taking an atom to be all the points that lie nearest to it. With touching spheres as the atoms, it would be +0.006 meV per magnetic atom, in place of +0.005.", "In its projected form, r²SCAN sees the spin density only along the direction that is being tested, so a tilt of the spins away from that direction has no exchange field. Symmetry lets the spins cant when they lie along some of these directions. The projected form leaves out the energy of that canting, which can exceed the whole anisotropy, and reverse its sign.", "The finest k-mesh has 2,400 points. The directions' energies are summed on it by tetrahedra, which have no smearing but converge more slowly with the k-mesh. The density, the spin and orbital moments and the elements' shares have a Gaussian smearing of 0.1 eV. The PAW data and the cutoff, of 528 eV, are the defaults of the DFT code."]}, "run_times": {"this_property": ["r²SCAN single point (10 atoms, 300 k-points, spin-polarised): 35 s on 4 vCPUs (Intel Xeon).", "NumPy and SciPy, dipolar sum over the spin density: 4 s on 4 vCPUs (Intel Xeon).", "r²SCAN single point with force-theorem magnetic anisotropy, continued from the converged state (10 atoms, 300 k-points, 2,400-point k-mesh for the non-self-consistent bands, spin-polarised): 5.9 min on 4 vCPUs (Intel Xeon).", "Together these used 26 vCPU-minutes."]}}